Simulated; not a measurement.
{"formula": "CuAuF6", "space_group": "P2_1/c", "property": "lattice thermal conductivity", "of": {"temperature_K": 600}, "method": {"name": "the phonons' Boltzmann equation with three-phonon, four-phonon and isotope scattering but none by spins, and wave-like tunnelling between branches, on forces from r²SCAN", "program": "The DFT code, phono3py 4.13 and FourPhonon 1.3, with our own scripts for the force constants", "known_error": "In our tests near 300 K, some in PBEsol, crystals that were too anharmonic for this method or had imaginary modes came out at 0.3 to 4 times the measured value."}, "notes": ["Cu and Au are ordered here on sites with like surroundings, over which a real sample may mix them at random. The conductivity is the ordered model's. Scattering by disorder is left out, so the disordered alloy's may be several times lower, above all where it mixes unlike masses.", "The forces are those of the ferrimagnetic state that was calculated, at 0 K. Heat that the spins carry is left out, and so is their scattering of phonons. That scattering would lower the lattice's part, above all where the spins are disordered. In our test at 300 K, MnF₂, MnO and MnTe, and NiO and Fe₂O₃ with a U, came out at 0.7 to 1.4 times their measured conductivities, but Cr₂O₃ at 3.4 times.", "An element's sites are numbered in the order in which the structure lists them.", "Wavevectors q are in the reciprocal axes of the conventional cell.", "The values leave out spin–orbit coupling.", "The remaining notes are on the crystal's structure and ground state.", "r²SCAN can choose the wrong magnetic order, or give one to a crystal that really has none."], "caution": "Some of these results are doubtful; see the notes after them.", "values": {"conductivity_W_per_m_K": null}, "structure": {"cell": {"a": 5.206, "b": 5.466, "c": 9.181, "beta": 124.49}, "sites": [["Cu", "2a", 0, 0, 0], ["Au", "2d", 0.5, 0, 0.5], ["F", "4e", 0.1308, 0.0236, 0.2406], ["F", "4e", 0.2358, 0.7067, 0.0544], ["F", "4e", 0.3533, 0.1871, 0.0541]], "relaxed_in": "r²SCAN", "starting_structure": "a calculated one from the Alexandria database"}, "ground_state": {"method": "r²SCAN", "program": "dft", "energy_above_hull_meV_per_atom": 44, "magnetic_order": "ferrimagnetic"}, "notes_on_the_results": {"notes": ["The conductivity isn't settled, since in displacements as large as thermal motion's at 600 K the cubic forces are 30.0% of the harmonic ones, and we trust force constants of the lattice at rest only up to 30%. The fitted force constants give no imaginary phonon.", "Its phonons' widths are on average 8.2% of their frequencies, where we trust this perturbation theory only up to 8%. The solution itself came to 2.57 W/(m K), as a mean over directions. That and the figures below may be far off, and count as no values. In our tests, crystals that were too anharmonic mostly came out at 0.4 to 0.9 times their measured conductivities, but CuI at 4 times. The force constants were fitted to the forces in 86 randomly displaced supercells, with Born charges found by perturbation theory with PBEsol+U, on the crystal as relaxed in that, with a U of 2.5 eV on Au and 7 eV on Cu.", "By direction, the solution came to 2.37 W/(m K) along a, 2.73 along b and 2.47 along c, and its principal values are 2.35, 2.64 and 2.73. The lowest lies 16° from a.", "The heat capacity is 2.96 MJ/(m³ K). In displacements as large as classical thermal motion's, the cubic forces are 30% of the harmonic ones. The strongest bonds set that figure, which says little of a loosely held atom. Over all the modes, most of which carry little heat, the phonons' widths are on average 8.2% of their frequencies. Four-phonon collisions make 16% of the scattering of those that carry the heat.", "Half of the heat is carried by phonons below 54 cm⁻¹, and nine tenths below 303, in a spectrum that reaches 575. Half is carried by free paths of over 6.8 nm, in modes that hold 2.2% of the heat capacity. Half is carried by phonons that are faster than 2.4 km/s, and half by those that live longer than 2.8 ps. These medians follow whichever modes still carry the heat, so more scattering can raise them.", "By frequency, in steps of 50 cm⁻¹ from zero, the shares of the heat are 46, 33, 4, 3, 2, 2, 2, 3 and 3%, with 3% above 450. By branch, counted from the lowest at each wavevector, the first 6 carry 28, 23, 13, 6, 6 and 3%, and the other 42 together 21%.", "These are the 8 modes with the largest shares of the heat on this mesh of 495 wavevectors, each with its number of equivalent wavevectors, its frequency, speed and lifetime, and their joint share: branch 2 at q = (1/11, 1/9, 0), ×4, 24 cm⁻¹, 3.8 km/s, 9.8 ps, 1.8%; branch 1 at q = (1/11, 1/9, 0), ×4, 15 cm⁻¹, 2.1 km/s, 26 ps, 1.5%; branch 3 at q = (1/11, 0, 0), ×2, 21 cm⁻¹, 4.1 km/s, 11 ps, 1.4%; branch 2 at q = (1/11, 1/9, −1/5), ×4, 23 cm⁻¹, 3.5 km/s, 7.6 ps, 1.2%; branch 1 at q = (0, 1/9, 1/5), ×4, 23 cm⁻¹, 3.4 km/s, 7.5 ps, 1.2%; branch 2 at q = (0, 1/9, 1/5), ×4, 26 cm⁻¹, 3.6 km/s, 6.3 ps, 1.1%; branch 2 at q = (1/11, 0, −1/5), ×2, 20 cm⁻¹, 3.5 km/s, 11 ps, 1.1%; branch 1 at q = (1/11, 1/9, −1/5), ×4, 15 cm⁻¹, 1.7 km/s, 21 ps, 0.8%. The modes nearest Γ also stand for the longer waves that the mesh misses, so their shares, and those of the lowest frequencies, depend on the mesh. The four-phonon rates are sampled at random, so the lifetime and share of a mode that is scattered mostly that way can be far off.", "It would be 16% higher without four-phonon scattering, the same with one isotope of each element, and 3% lower by relaxation times, which treat every collision as resisting the flow. Tunnelling between modes gives 25% of it, or 0.65 W/(m K), which is left out of the shares of the heat above. Our own correction for the longest sound waves, which phono3py's mesh samples poorly, gives 6% of the conductivity. In grains of 100 nm, whose walls scatter every phonon, it is 2.37 W/(m K), or 92% as much. That includes 0.65 W/(m K) of tunnelling, which was calculated again with the walls' scattering added to the modes' widths. Of the heat in those grains, tunnelling aside, half is carried below 57 cm⁻¹ and nine tenths below 329, and the lowest three branches carry 61%. With tunnelling, the conductivity within such a grain is 2.20 W/(m K) along a, 2.51 along b and 2.26 along c. Tunnelling isn't calculated again for the mean values without four-phonon scattering and with one isotope of each element, but is held at 0.65 W/(m K).", "By the fitted force constants, the lowest optical mode at Γ is 61 cm⁻¹, moving the atoms mostly along b, with 60% of its kinetic energy on Au, 25% on F (13% on F3 and 11% on F2) and 16% on Cu; and the lowest mode of the waves that double the cell, at q = (0, 0, 1/2), is 30 cm⁻¹, moving the atoms mostly along b, with 52% of its kinetic energy on Au, 31% on F (10% on F2 and 10% on F3) and 17% on Cu. Under 40 cm⁻¹ the fit can be off by tens of cm⁻¹, and can hide a weak instability. A mode can be low because its atoms are heavy, so these shares needn't show which atom is held most loosely.", "At 600 K its phonons are strongly damped. Heat then also shifts their frequencies, which is left out, and can change the value by a third or more.", "A separate calculation of its harmonic spectrum, by frozen waves, found no imaginary mode at its own wavevectors.", "The remaining notes are on the crystal's structure and ground state.", "Without a U, the gap in r²SCAN of a compound with moments on an open d shell can be several times too narrow."]}, "run_times": {"this_property": ["Drawing of randomly displaced supercells: 2 s on 4 vCPUs (AMD EPYC).", "r²SCAN single point, 90 runs (spin-polarised): from 32 s (48 atoms, 30 k-points) to 4.4 min (80 atoms, 48 k-points) on 16 vCPUs, summing to 2.5 h.", "PBEsol+U single point, 8 runs (16 atoms, spin-polarised): from 7 s (24 k-points, light settings) to 16 s (48 k-points) on 4 vCPUs (AMD EPYC), summing to 95 s.", "PBEsol+U single point, 2 runs (16 atoms, spin-polarised): 12 s (192 k-points) and 14 s (200 k-points) on 16 vCPUs (AMD EPYC).", "PBEsol+U search for the lowest filling of the orbitals, 2 runs (16 atoms, 12 k-points, spin-polarised, light settings): 6 to 94 s each on 4 vCPUs (AMD EPYC).", "PBEsol+U relaxation (16 atoms, 200 k-points, spin-polarised, 13 steps): 1.9 min on 16 vCPUs (Intel Xeon).", "PBEsol+U single point with band energies, 2 runs (16 atoms, 200 k-points, spin-polarised): 29 s (bands at 181 k-points) and 41 s (bands at 16 k-points) on 16 vCPUs (Intel Xeon).", "PBEsol+U DFPT permittivity and Born charges with their ground state (16 atoms, 96 k-points, further k-points of its own for the field's response, spin-polarised): 75 s on 16 vCPUs (Intel Xeon).", "phono3py and FourPhonon, phonon Boltzmann transport with three-phonon scattering and randomly sampled four-phonon processes, after a fit of force constants to given forces (16 atoms, 495 three-phonon q-points): 12 min on 16 vCPUs (AMD EPYC).", "Together these used 45 vCPU-hours."]}}